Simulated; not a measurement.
{"subject": "Diffusion of one Mo adatom on Ta(110) with W in a quarter of its top layer", "series": ["Adatoms on Ta(110) with W in a quarter of its top layer, in which the adatom changes", "Mo adatoms on Ta(110), with a solute in a quarter of its top layer, in which the solute changes"], "substrate": "The cell has Ta₆₀W₄ and one adatom, in 11.41 × 11.41 Å at 109°, and is 22.5 Å high. It was cut from the bcc crystal (a = 3.294 Å in r²SCAN+rVV10), with close-packed rows along x, and its lowest 32 atoms are held. The added element's arrangement is a chosen model, p(2×2), and wasn't compared with others, such as mixed, clustered or misfitted ones. The clean slab was relaxed in each semilocal method, also from one random shake, which found nothing lower by over 0.02 eV. No other reconstruction was tried, whatever the real face does.", "method": {"r²SCAN+rVV10": "Plane-wave PAW in the DFT code, with a cutoff of 450 eV (the middle of a smooth one), 3 × 3 k-points centred on Γ, Gaussian smearing of 0.15 eV extrapolated to zero, and a dipole correction. Spin is collinear, with a free moment. Each site and saddle is converged to 0.03 eV/Å on DFT's own forces, and each saddle's DFT curvature along its path is negative or nearly zero, unless a doubt says otherwise. Forces had an SCF tolerance of 1e-6 eV an atom, which is looser than the default. Each energy had the default, and the program's search for lower electronic states.", "PBEsol": "Converged in the same way at its own lattice constant (-0.4%), with a cutoff of 420 eV. Its points began at r²SCAN+rVV10's, and it had no search of its own for other sites or paths.", "RPBE": "Converged in the same way at its own lattice constant (+1.4%), with a cutoff of 420 eV. Its points began at r²SCAN+rVV10's, and it had no search of its own for other sites or paths.", "search": "The learned potential PET-MAD-S v1.6.0 and then PET-OMat-S v1.0.0, corrected to this case's 17 r²SCAN+rVV10 points, proposed the structures. From 13 unlike places it found 2 sites and traced 5 paths between sites, and 2 exchanges with one surface atom, of which DFT followed the lowest if it came within about 0.6 eV of the hops. Every energy here is DFT's, but which sites a saddle joins, and the stability of each point in other directions, rest on that corrected potential. An exchange that DFT didn't follow can still end far below the adatom's lowest site.", "left_out": "The energies have no zero-point or thermal part, and no spin–orbit coupling. The cell is neutral, and the surface has no defects but those named."}, "known_errors": ["No measurement on a strained, capped, alloyed or partly covered metal was compared. Against 87 measured barriers on flat faces, mostly of metals, r²SCAN+rVV10's median error is 26% (0.08 eV), more often too high than too low, which misses our mark of 20%. Between cases that share an adatom or a substrate and differ by over 0.1 eV, it has the right order in 169 of 186 pairs, with a mean error of 47% of the mean difference. The measurements have errors too, and those of different laboratories sometimes differ severalfold. On the 67 that all three have, the median errors are 25% in r²SCAN+rVV10, 26% in PBEsol and 19% in RPBE.", "Against 26 measured adsorption energies of metal atoms, nearly all on metals, r²SCAN+rVV10's median error is 26% (0.53 eV; always guessing the measured median gives 15%), and it binds too strongly in 21. That misses our mark of 10%.", "A harder search from other starts, begun on another potential, was made for 24 random cases of this sort. It changed none of 31 barriers by over 0.03 eV, and 2 more had a value in only one of the searches. Rearranged structures are only met by chance, and it met one over 0.1 eV below the usual search's lowest in 1 of those cases. In one its lowest site was 1.6 eV (20%) higher.", "In 15 random cases on flat metals, two more layers with a finer k-mesh and more vacuum changed barriers by a mean of 0.01 eV (2% of their mean size) and at most 0.03 eV, and adsorption energies by a mean of 0.04 eV (1% or less of their mean size) and at most 0.14 eV. In 1 case the larger cell gave no barrier. In one more the two cells' lowest sites were unlike structures, 2.8 eV apart.", "In 11 random cases on flat metals, a wider cell changed barriers by a mean of 0.01 eV (3% of their mean size) and at most 0.07 eV, and adsorption energies by a mean of 0.04 eV (1% of their mean size) and at most 0.11 eV. In one more the two cells' lowest sites were unlike structures, 1.1 eV apart."], "meanings": "An adsorption energy is from the clean slab and the free atom, and is negative where the atom binds. A barrier for hopping is the highest saddle on the lowest route that was found from the adatom's lowest site to a copy of it, less that site's energy. A structure counts as rearranged, and not as a site, if an atom of the slab has left its place, or if the adatom lies over 2 Å below where it would touch the slab from above (by covalent radii).", "energies_eV": {"barrier for hopping, in the easiest direction": {"r²SCAN+rVV10": 1.22, "PBEsol": 1.197, "RPBE": 1.168}, "adsorption energy": {"r²SCAN+rVV10": -5.195, "PBEsol": -6.194, "RPBE": -5.019}}, "agreement_between_methods": ["The barrier for hopping spans 0.052 eV among these 3 methods, or 4% of their mean size.", "The adsorption energy spans 1.175 eV among these 3 methods, or 21% of their mean size.", "They agree on the sign of each energy that more than one of them gives."], "rates_per_second": {"about": "At 25, 100, 250 and 400 °C, for crossing one copy of that saddle from the site that its barrier counts from, by transition-state theory with no tunnelling or recrossing. Every method takes r²SCAN+rVV10's prefactors, which treat the adatom alone, on a held slab, as a quantum harmonic oscillator. The prefactors haven't been checked against measurements, and an error of 0.1 eV in a barrier changes a rate 49-fold at 25 °C and 5.6-fold at 400 °C.", "hopping, in the easiest direction": {"prefactor": "3.4e12, 3.4e12, 3.3e12, 3.3e12 (from vibrations of 2.4, 4.1 and 6.9 THz at the site, and 3.6 and 5.9 THz across the saddle)", "r²SCAN+rVV10": "8.1e-9, 1.1e-4, 5.9e0, 2.4e3", "PBEsol": "2.0e-8, 2.3e-4, 9.8e0, 3.6e3", "RPBE": "6.1e-8, 5.7e-4, 1.9e1, 6.0e3", "fastest_over_slowest": "7.6, 5, 3.2, 2.5"}}, "routes_in_r²SCAN+rVV10": {"barrier for hopping, in the easiest direction": "Routes of this height span the whole plane. On the corrected potential one of them has 2 moves, of 3.2 and 2.5 Å, and advances by (-5.7, 0.0) Å."}, "sites_and_saddles_in_r²SCAN+rVV10": {"lowest site": {"place": "a long bridge (the lattice's own site)", "nearest_neighbours_A": "1 W at 2.40, 1 Ta at 2.49, 2 Ta at 2.80", "height_over_the_clean_slab's_outermost_atom_A": 1.66, "most_displaced_atom_of_the_slab": "Ta, by 0.10 Å", "adatom's_Bader_charge_e": -0.41, "adatom's_Hirshfeld_moment_muB": 0.0, "change_in_the_work_function_eV": -0.37, "atoms_around_the_adatom_A": "Mo 0.00 0.00 0.00; W -0.91 -1.28 -1.81; Ta 1.04 1.48 -1.72; Ta 1.97 -1.24 -1.56; Ta -1.83 1.44 -1.56; Ta 0.06 0.09 -3.97"}, "saddle of the hop": {"energy_over_the_lowest_site_eV": 1.22, "place": "0.2 Å from a short bridge", "nearest_neighbours_A": "1 Ta at 2.41, 1 Ta at 2.42", "height_over_the_clean_slab's_outermost_atom_A": 1.82, "most_displaced_atom_of_the_slab": "W, by 0.15 Å", "adatom's_Bader_charge_e": -0.33, "adatom's_Hirshfeld_moment_muB": 0.88, "cell's_moment_muB": 0.44, "change_in_the_work_function_eV": -0.39, "adatom's_rough_share_of_the_motion_along_the_path": 0.92, "atoms_around_the_adatom_A": "Mo 0.00 0.00 0.00; Ta -0.30 1.43 -1.91; Ta 0.69 -1.40 -1.86; Ta -2.12 -1.27 -1.74; W 2.50 1.27 -1.83; W -3.17 1.37 -1.90"}, "other site 1": {"energy_over_the_lowest_site_eV": 0.37, "place": "0.4 Å from a long bridge (the lattice's own site)", "nearest_neighbours_A": "2 Ta at 2.50, 1 W at 2.54", "height_over_the_clean_slab's_outermost_atom_A": 1.67, "most_displaced_atom_of_the_slab": "W, by 0.13 Å", "adatom's_Bader_charge_e": -0.38, "adatom's_Hirshfeld_moment_muB": 0.0, "change_in_the_work_function_eV": -0.37, "atoms_around_the_adatom_A": "Mo 0.00 0.00 0.00; Ta 0.68 1.65 -1.74; Ta -1.33 -1.19 -1.74; W 1.56 -1.10 -1.68; Ta -2.16 1.52 -1.58; Ta -0.33 0.23 -3.98; Ta 3.52 1.50 -1.65; Ta -0.25 -3.82 -1.65"}}, "clean_surface": {"work_function_eV": {"r²SCAN+rVV10": 4.92, "PBEsol": 4.82, "RPBE": 4.59}, "top_layer's_d_band_centre_from_the_Fermi_level_eV": {"r²SCAN+rVV10": {"Ta": 1.19, "W": 0.55}}}, "free_atom": {"moment_muB": {"r²SCAN+rVV10": 6.0, "PBEsol": 6.0, "RPBE": 6.0}}, "run_times": ["r²SCAN+rVV10 relaxation of a bulk metal in the DFT code (1 atoms): 12 s on 8 vCPUs (AMD EPYC).", "r²SCAN+rVV10 relaxation of a clean slab (64 atoms): 1,419 s on 16 vCPUs (AMD EPYC).", "search for sites and paths on the learned potential PET-MAD-S v1.6.0 (65 atoms): 473 s on 8 vCPUs (AMD EPYC).", "r²SCAN+rVV10 single points that steer the search in the DFT code, 5 runs (65 atoms): 632 to 1,171 s each on 16 vCPUs (AMD EPYC, Intel Xeon).", "search for sites and paths on the learned potential PET-OMat-S v1.0.0, corrected to the DFT points so far, 3 runs (65 atoms): 110 to 222 s each on 8 vCPUs (AMD EPYC).", "r²SCAN+rVV10 points that settle a minimum, and its search for lower states, in the DFT code, 2 runs (65 atoms): 2,552 to 2,600 s each on 16 vCPUs (AMD EPYC 9755, Intel Xeon).", "r²SCAN+rVV10 points that settle a saddle, and its search for lower states, in the DFT code (65 atoms): 2,480 s on 16 vCPUs (Intel Xeon).", "r²SCAN+rVV10 single point of a clean slab, with the search for lower states, in the DFT code (64 atoms): 2,317 s on 16 vCPUs (AMD EPYC).", "r²SCAN+rVV10 states of a free atom in the DFT code (1 atoms): 25 s on 8 vCPUs (AMD EPYC).", "r²SCAN+rVV10 single points for the adatom's vibrations in the DFT code, 2 runs (65 atoms): 783 to 1,876 s each on 16 vCPUs (AMD EPYC, Intel Xeon).", "PBEsol relaxation of a bulk metal in the DFT code (1 atoms): 8 s on 8 vCPUs (AMD EPYC).", "PBEsol relaxation of a clean slab, 2 runs (64 atoms): 67 to 487 s each on 16 vCPUs (AMD EPYC, Intel Xeon 6975P-C).", "PBEsol single point of a clean slab, with the search for lower states, in the DFT code (64 atoms): 642 s on 16 vCPUs (AMD EPYC).", "PBEsol states of a free atom in the DFT code (1 atoms): 10 s on 8 vCPUs (AMD EPYC).", "PBEsol points that settle a minimum, and its search for lower states, in the DFT code (65 atoms): 570 s on 16 vCPUs (AMD EPYC).", "PBEsol points that settle a saddle, and its search for lower states, in the DFT code (65 atoms): 1,585 s on 16 vCPUs (AMD EPYC 9755).", "RPBE relaxation of a bulk metal in the DFT code (1 atoms): 9 s on 8 vCPUs (AMD EPYC).", "RPBE relaxation of a clean slab, 2 runs (64 atoms): 97 to 1,109 s each on 16 vCPUs (AMD EPYC 9755, Intel Xeon).", "RPBE single point of a clean slab, with the search for lower states, in the DFT code (64 atoms): 647 s on 16 vCPUs (AMD EPYC).", "RPBE states of a free atom in the DFT code (1 atoms): 9 s on 8 vCPUs (AMD EPYC).", "RPBE points that settle a minimum, and its search for lower states, in the DFT code (65 atoms): 920 s on 16 vCPUs (Intel Xeon).", "RPBE points that settle a saddle, and its search for lower states, in the DFT code (65 atoms): 951 s on 16 vCPUs (AMD EPYC)."]}